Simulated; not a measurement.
{"formula": "Bi12SiO20", "space_group": "I23", "property": "an insulator's quasiparticle gap, with spin–orbit coupling", "method": {"name": "G₀W₀ with spin–orbit coupling, starting from the crystal as relaxed in r²SCAN", "program": "dft", "run_in": "G₀W₀ with spin–orbit coupling", "as_run": ["G₀W₀ from r²SCAN, by the DFT code, on the structure that r²SCAN relaxed in the DFT code, with the screening's full dependence on frequency and without phonons. Each band edge is then moved as spin–orbit coupling moves it in r²SCAN."], "by_quantity": ["band gap, least direct gap: G₀W₀ from r²SCAN, plus r²SCAN's shift by spin–orbit coupling"], "in_general": "One step of many-body perturbation theory corrects the band edges, usually r²SCAN's. With elements beyond Ni, each then moves as spin–orbit coupling moves it in r²SCAN. Excitons and phonons are left out. On 23 heavy-atom crystals it missed measured gaps by 0.2 eV on average and 0.9 at worst, mostly too wide. Beyond those, CsF's was 0.8 too narrow. Copper's filled d levels make gaps about 1 eV too narrow, probably partly because our basis is incomplete. The DFT code calculates the quasiparticle levels, and r²SCAN's with and without the coupling. Our own scripts extrapolate the first in plane waves and k-points, interpolate them onto the crystal's denser bands, and add the coupling's effect.", "caveats": ["No parameter was fitted to measurement, but r²SCAN is G₀W₀'s usual start here because it came nearest to measured gaps in tests, which may have included this crystal."]}, "notes": ["G₀W₀ from r²SCAN, by the DFT code, on the structure that r²SCAN relaxed in the DFT code, with the screening's full dependence on frequency and without phonons. Each band edge is then moved as spin–orbit coupling moves it in r²SCAN."], "structure": {"cell": {"a": 10.147}, "sites": [["Bi", "24f", 0.0162, 0.1759, 0.3178], ["Si", "2a", 0, 0, 0], ["O", "8c", 0.1972, 0.1972, 0.1972], ["O", "8c", 0.4061, 0.4061, 0.4061], ["O", "24f", 0.0136, 0.3667, 0.7503]], "relaxed_in": "r²SCAN", "starting_structure": "a measured one from the Crystallography Open Database"}, "values": {"band_gap_by_G₀W₀_plus_r²SCAN's_shift_by_spin–orbit_coupling_in_eV": 3.48, "least_direct_gap_by_G₀W₀_plus_r²SCAN's_shift_by_spin–orbit_coupling_in_eV": 3.73, "excess_of_the_least_direct_gap_over_the_band_gap_by_G₀W₀_plus_r²SCAN's_shift_by_spin–orbit_coupling_in_eV": 0.25}, "notes_on_the_results": {"notes": ["Band gap in G₀W₀, with spin–orbit coupling: 3.48 eV, indirect, from Γ to a point near k = (0.66, 0, 0). The least direct gap is 3.73 eV, at a point near k = (0.6, 0, 0). Here k is in the reciprocal axes of the conventional cell. Without the coupling the band gap is 3.83 eV. The steps and the error that follow are of that gap.", "In r²SCAN, G₀W₀'s two edge states lie 2.92 eV apart. With bare exact exchange in place of r²SCAN's exchange and correlation they would lie 10.4 eV apart, so screening takes back 6.6 eV. The quasiparticles' weights Z are 0.76 at the top and 0.82 at the bottom.", "Convergence: 16 k-points, with the screening and the empty bands cut off at 100 eV, give an unconverged 3.40 eV. Extrapolating the mesh, from 8 and 16 points, changes that by 0.00 eV. Extrapolating the basis, by runs with harder PAW files and cutoffs of up to 260 eV on a coarser mesh, and by a remainder that is fitted to higher cutoffs in small cells, changes it by +0.44 eV. The numerical error is about ±0.10 eV, mostly from the basis."], "on_the_method": {"caveats": ["The numerical error is about ±0.10 eV, mostly from the basis."], "uncertainty_of_the_calculation": {"band gap": "0.1 eV"}}}, "run_times": {"this_calculation": ["G₀W₀@r²SCAN quasiparticle energies with their ground state, 4 runs (33 atoms): from 53 s (1 k-point, 1,476 bands, 105 eV screening cutoff) to 12 min (16 k-points, 1,338 bands, 100 eV screening cutoff) on 16 vCPUs, summing to 23 min.", "G₀W₀@r²SCAN quasiparticle energies with their ground state (33 atoms, 1 k-point, 1,338 bands, 100 eV screening cutoff): 3.8 min on 4 vCPUs (Intel Xeon).", "G₀W₀@r²SCAN quasiparticle energies with their ground state (33 atoms, 1 k-point, 5,173 bands, 260 eV screening cutoff): 8.5 min on 60 vCPUs (AMD EPYC).", "r²SCAN single point with band energies, 2 runs (33 atoms, 3×3×3 k-mesh): 22 s (bands at 1 k-point) and 26 s (bands at 2 k-points) on 4 vCPUs (Intel Xeon).", "r²SCAN+SOC single point with band energies (33 atoms, 3×3×3 k-mesh, with a search for the band edges over many further k-points): 24 min on 16 vCPUs (Intel Xeon).", "Together these used 21 vCPU-hours."]}}